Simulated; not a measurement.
{"material": "amorphous Si₅₄La₄₀Ti₆ oxide", "nominal_atomic_percent": {"La": 14.29, "O": 64.29, "Si": 19.29, "Ti": 2.14}, "how_its_cells_were_made": "The learned potential PET-MAD-S 1.6 cooled 6 melts of about 98 atoms (starting temperature 3700 to 4200 K) at 82 to 93 K/ps, with its pressure corrected to DFT's, to 45% of their starting temperature, and then to 300 K in a few ps. VASP, in r²SCAN+rVV10 without spin, then relaxed each glass's atoms and volume at 0 K. Springs kept the hot anions from pairing. So fast a quench leaves more disorder than a real glass has, and the composition may really crystallise or unmix.", "cells": 6, "density": {"method": "The volume that VASP's r²SCAN+rVV10 gave after the learned potential's quench.", "known_error": "It was 4% from the measured density (root mean square) in 45 oxide glasses and dense films.", "g_per_cm3": 4.36}, "thermal_conductivity": {"method": "Calculated by the harmonic theory of Allen and Feldman, in r²SCAN+rVV10 without spin, by our plane-wave PAW DFT code. That relaxed each cell's atoms again at its volume, to 0.003 eV/Å, and found its force constants by perturbation theory, at 500 eV and Γ. They were interpolated to 4×4×4 wavevectors, with the long-ranged forces of the Born charges. A mode's diffusivity sums its couplings to the others by the heat flux, and we gave that sum's delta function a Gaussian's standard deviation of 1.2 meV, which is four spacings of the lower half of the modes. The modes have Bose–Einstein statistics, and the structure is frozen at every temperature. Anharmonicity, the long free paths of sound waves, any electrons' heat and a film's interfaces are left out.", "known_error": "It usually reads low, and it failed its check on films. For about 55 bulk oxide glasses at room temperature, it gave a median 0.8 of the measured value, and 0.65 to 1.1 for eight in ten. About a quarter of those were measured as diffusivities, which we multiplied by our own heat capacities. For 19 oxide and nitride films the median was 0.8 too, but that range was 0.5 to 1.6, and it predicted the changes between one laboratory's films no better than assuming none. In–Zn and In–Ga–Zn oxides read 0.45 to 0.75, and no oxide of Hf or Zr could be checked. Other temperatures are nearly unchecked, and the cold values can be much lower still, as Si₃N₄'s was at 100 K.", "numerical_tests": "In tests on three to fourteen oxide cells each, other k-points, a higher cutoff or HSE06 moved the value at 300 K by under 2%. Twice the atoms moved Al₂O₃'s by 2%, and SiO₂'s by −1 ± 8%. VASP's force constants, with our own sum, agreed within 3% in two cells.", "cautions": ["Some of these results are doubtful; see the notes after them."], "at_300_k_w_per_m_k": 0.638, "its_standard_error_over_the_cells": 0.01, "by_cell_at_300_k_w_per_m_k": {"1": 0.6, "2": 0.628, "3": 0.658, "4": 0.65, "5": 0.674, "6": 0.616}, "thermal_diffusivity_at_300_k_mm2_per_s": 0.312, "by_temperature_w_per_m_k": {"100 K": 0.355, "150 K": 0.467, "200 K": 0.543, "250 K": 0.597, "300 K": 0.638, "400 K": 0.692, "500 K": 0.726, "600 K": 0.748}, "notes_on_the_results": {"cautions": ["In cell 5, some interpolated modes away from Γ are imaginary, and are left out."]}}, "minimum_thermal_conductivity": {"method": "Cahill and Pohl's formula, for comparison, with the speeds of sound from Voigt's averages of VASP's r²SCAN+rVV10 elastic constants. For those a learned potential proposed how the ions follow a strain.", "known_error": "For about 75 oxides and nitrides, the value at 300 K was a median 1.0 times the measured one, and 0.7 to 1.6 for eight in ten. Such cells' Young's moduli average about a fifth under the measured ones, so the speeds are probably a tenth low.", "longitudinal_and_transverse_speeds_km_per_s": [5.02, 2.64], "at_300_k_w_per_m_k": 0.89, "at_high_temperature_w_per_m_k": 0.99}, "thermodynamics": {"method": "Our harmonic sums over the same r²SCAN+rVV10 modes of our DFT code, at constant volume.", "known_error": "They weren't checked against measurements. They leave out anharmonicity, expansion, the glass transition and the configurational entropy.", "heat_capacity_j_per_g_k": {"100 K": 0.204, "150 K": 0.296, "200 K": 0.367, "250 K": 0.424, "300 K": 0.469, "400 K": 0.534, "500 K": 0.576, "600 K": 0.603}, "vibrational_entropy_at_300_k_j_per_k_and_mole_of_atoms": 18.6, "zero_point_energy_mev_per_atom": 82.9}, "vibrations": {"method": "Our sums over the same harmonic r²SCAN+rVV10 modes and Allen–Feldman diffusivities of our DFT code, with the cells pooled. A participation ratio is 1 where all atoms share a mode's energy equally.", "known_error": "They weren't checked against measurements. In four cells of various glasses, VASP's wavenumbers agreed within about 5 cm⁻¹ (root mean square). So small a cell describes the lowest band poorly, and overstates a localised mode's participation ratio.", "columns": ["per cent of the modes", "their mean diffusivity in mm²/s", "per cent of the conductivity at 300 K", "their mean participation ratio at Γ", "per cent of the infrared intensity at Γ, by the Born charges of every cell"], "by_wavenumber_per_cm": {"0 to 100": [9.8, 0.559, 25.3, 0.2, 1.2], "100 to 200": [17.6, 0.368, 29.1, 0.37, 7.7], "200 to 300": [14.5, 0.274, 16.5, 0.41, 7.6], "300 to 400": [12.0, 0.248, 11.1, 0.36, 7.1], "400 to 500": [11.4, 0.266, 9.7, 0.39, 11.5], "500 to 600": [7.4, 0.199, 4.1, 0.32, 4.8], "600 to 700": [3.2, 0.081, 0.6, 0.16, 3.0], "700 to 800": [3.9, 0.097, 0.7, 0.15, 6.6], "800 to 900": [5.0, 0.082, 0.5, 0.11, 13.6], "900 to 1000": [8.9, 0.161, 1.5, 0.18, 21.3], "1000 to 1100": [5.1, 0.223, 0.9, 0.14, 12.2], "1100 to 1200": [1.1, 0.151, 0.1, 0.04, 3.3]}}, "dielectric_response": {"method": "Perturbation theory in r²SCAN+rVV10 by our DFT code, on a shifted 2×2×2 mesh, with the ions' part from the harmonic modes at Γ. One soft mode can dominate that part in a cell, so these are medians over every cell.", "known_error": "These weren't themselves checked against measurements. In 356 oxide cells both constants were a median 2% above those of a method in VASP, whose static constant erred by about 25% against measured oxides. That one was 1.6 to 1.8 times too high for five of nine films with much La or Zr, and only 0.4 to 0.6 of the four highest measured constants, those of Nb₂O₅, SrTa₂O₆, LaLuO₃ and a bismuth borate.", "electronic_dielectric_constant": 3.24, "static_dielectric_constant": 13.4, "mean_born_charges_e": {"La": 4.06, "O": -2.01, "Si": 3.26, "Ti": 3.98}}, "run_times": ["r²SCAN+rVV10 relaxation, perturbation theory with a field and Allen–Feldman sums in our DFT code, 6 runs (98 to 101 atoms): 483 to 614 s each on 16 vCPUs (AMD EPYC)."]}